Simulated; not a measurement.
{"formula": "YZr2Co2", "space_group": "I4/mmm", "property": "magnetic ground state among collinear orders", "method": {"name": "r²SCAN", "program": "dft", "known_error": "On metals of V to Ni other than oxides and halides in our tests, it told rightly whether a magnet has a net moment or is an antiferromagnet in 82 of 96, made strong magnets' net moments 14% too large on average, and gave moments to 13 of 22 that have no magnetic order. Its competing phases and elements may have used any of our builds. Put on one zero, their energies agreed within 0.13 meV per atom in nine of ten, but about one magnetic run in fifty ended in another state."}, "notes": ["The moments are spins alone, and a site's is that within a sphere whose radius is about 0.4 of its atom's shortest bond.", "r²SCAN puts the magnetic metals Cr, Fe and Co too low in energy beside many of their compounds, so one that has been made can seem unstable, most of all where that element is among its competing phases.", "Plain r²SCAN's moments in the antiferromagnetic metals that we tested were about right where the measured ones are large, but 1 to 2 μB too high where those are about 2 μB or less. Plain r²SCAN also gives moments, small or large, to many metals that have no magnetic order."], "caution": "Some of these results are doubtful; see the notes after them.", "structure": {"cell": {"a": 4.409, "c": 10.068}, "sites": [["Y", "2a", 0, 0, 0], ["Zr", "4d", 0, 0.5, 0.25], ["Co", "4e", 0, 0, 0.3912]], "relaxed_in": "r²SCAN", "starting_structure": "a calculated one from the Alexandria database"}, "values": {"magnetic_order": "antiferromagnetic", "kind_of_order_is_decided_in_this_method": false, "net_moment_μB_per_formula_unit": 0.0, "site_moments_μB": {"Y": [0.08, -0.08], "Co": [0.56, -0.56]}, "list_of_orders": [{"order": "the ground state's order (spins opposed in none of the Co–Co pairs at 2.20 Å and all at 4.19 Å)", "energy_meV_per_magnetic_atom": -0.6}, {"order": "spins opposed in all of the Co–Co pairs at 2.20 Å and all at 4.19 Å (0.3 μB on Co)", "energy_meV_per_magnetic_atom": -0.5}, {"order": "no moments", "energy_meV_per_magnetic_atom": 0}]}, "ground_state": {"method": "r²SCAN", "program": "dft", "energy_above_hull_meV_per_atom": 156}, "notes_on_the_results": {"notes": ["By their coarse meshes of k-points, the list's energies can be several meV off.", "The magnetic order is undecided, since the lowest states are too close to rank with confidence. The values are for one of them. Spins are parallel out to 2.19 Å, and opposed in all of the Co–Co pairs at 4.22 Å and in none at 4.41 Å. The spins form alternating (100) layers, 2.2 Å apart. DFT often gives a metal weak moments that the real one lacks, so this one's may not be real.", "This is the lowest state found from ten collinear starts. The list's distances and energies, per Co, are from rougher runs with fewer k-points, on the structure relaxed from parallel spins. With the two compared states relaxed and with the full k-points, this state lies 2.8 meV per Co below the state without moments."]}}